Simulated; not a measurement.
{"property": "capture of carriers at a defect's level", "host": "monoclinic HfO₂", "formula": "HfO2", "space_group": "P2_1/c", "defect": "Mg on a site of Hf next to a vacancy of O", "symbol": "Mg_Hf–v_O", "level": "(-1/-2)", "lies_on": "site 1 of O's 2 kinds (4 Hf at a mean 2.20 Å in the crystal)", "method": "Every value is calculated by DFT, and not measured, in our plane-wave PAW DFT code. Each is under its method's name: the screened hybrid HSE06; DD-r²SCAN, which is r²SCAN with a share of 1/ε∞ = 0.22 of unscreened exact exchange; the middle-range hybrid HISS; or plain r²SCAN, whose gap is too narrow. The cell has 144 sites, on r²SCAN's lattice, with one mean-value k-point and smooth cutoffs centred on 510 eV (HSE06 and HISS) and 540 eV (DD-r²SCAN and r²SCAN). Each charge's start came from a search of many sites, shapes and spins in r²SCAN and HSE06, on an earlier build. HSE06 relaxed those starts. To find two states that a downhill path joins, one charge's structure is then given the other charge and relaxed. Each method relaxed both states at those spins, and followed each along the line through the minima, with closed shells kept unpolarised. Lower electronic states were searched for at both minima's structures, and not at the other points. The points take a looser SCF tolerance than the default, which moved a test's energy by under 0.2 meV. Where the carrier leaves its orbital on the defect, the difference of the two curves is extended as a straight line. Levels have Kumagai and Oba's correction (Phys. Rev. B 89, 195205), and count from that method's own band edges. The ions beyond the cell are added, as a second vibration that a point charge displaces, to the relaxation energies, Huang–Rhys factors, light, barriers and cross-sections. Cross-sections follow Alkauskas, Yan and Van de Walle (Phys. Rev. B 90, 075202), on each method's anharmonic curves. All take HSE06's electron–phonon coupling with the bands within 26 meV of the edge, uncorrected for the cell's charge, and a point charge's Sommerfeld factor at HSE06's harmonic mean mass. That analysis is by our own code. There is no spin–orbit coupling, dispersion term, vibrational entropy or narrowing of the gap by vibrations.", "lab_check": {"result": "This kind missed most of the marks that were set before it was compared with measurements. Only its levels passed. The figures are HSE06's, mostly for Si, Ge and GaN, and no gate oxide or silicon nitride was checked.", "levels": "Passed in HSE06 and DD-r²SCAN, and missed in the other two. 55 of 57 were found, and missed by 0.13 eV on average (10% of the gap), and by up to 0.67. DD-r²SCAN's missed by 0.13, HISS's by 0.18 and r²SCAN's by 0.28. Differences within a host missed by 0.14 eV, which is 90% of their mean size, though those over 0.2 eV had the right sign in 93% of pairs. The only three in oxides (Ga₂O₃ and ZnO) were all about 0.4 eV too shallow (34 to 71% of their depth). HSE06's gaps of GaN and AlN are 8% too narrow, and the other hybrids' 5 to 16% too wide. Oxides' gaps may be further off.", "relaxation_energies": "Missed. 20 were too large by 0.17 eV on average (53% of the measured mean), as an offset and not a factor, and the other hybrids' were larger still. In GaN about 0.07 eV of that comes from how the measured ones are defined. Changes within a host were good to 28%, and those over 0.1 eV had the right sign in 96% of pairs. Ten phonon energies were 37% too low, largely as they leave out the ions beyond the cell.", "light": "Missed. All 16 energies were too low, by 0.45 eV on average (17%; DD-r²SCAN's missed by 12% and HISS's by 11%) and by up to 1.3 in ZnO, though changes over 0.2 eV within a host all had the right sign. Ten widths in GaN were within 11% on average, but their order was unreliable.", "cross_sections": "Missed badly. 30 of 44 got a value. The 16 that release under three times their relaxation energy were off by a median factor of 10, and by up to 10⁵. The other 14 were off by a median factor of about 6,000, and by up to 10¹⁰ or more, nearly all too low, as were all 7 at attractive centres.", "barriers": "Missed. The cross-sections' own had a value for only 11, which missed by 0.02 eV on average, or as much as their size. Of the 16 classical barriers on the curves, 8 were under 0.1 eV, and the rest were 0.12 to 2.3 eV. So a high barrier or a small cross-section here doesn't show that the real capture is slow."}, "known_error": "A random sample, of 69 levels of 25 defects, was repeated in HSE06 in a cell about twice as large, at one k-point. In gaps over 2 eV the levels moved by 0.3% of the gap on average, the relaxation energies by 1.5% of their mean and the barriers by 5% of theirs. In narrower gaps those were 1.3%, 7% and 27%, the last mostly in a few cases. Cross-sections typically moved under twofold, but at worst by over 10⁵ (in Ge). By the later, fuller set of those repeats, about one in nine distances between the minima, and one in seven Huang–Rhys factors, moved by 10% or more. Searching 26 crossings in all coordinates changed their barriers by about 20% of their mean, and lowered 5 by over 0.1 eV. In a small cell, VASP's HSE06 repeated 172 sums of the two relaxation energies to 0.3% of their mean in the wider gaps, and to 0.5% in the narrower. In one more it ended in another electronic state, and was 55% higher. A barrier that rests on an extended curve is rough. Searching 61 defects again, with three times the random moves, found a lower state at 7 of their 183 stable charges (4%).", "definitions": "Q is the mass-weighted distance along the straight line from the higher charge's minimum (x = 0) to the lower's (x = 1). A charge's relaxation energy is its energy at the other's structure above its own minimum. Its phonon energy is from the cell's curvature along Q about that minimum, and its Huang–Rhys factor counts the phonons in its relaxation. A barrier on the curves is the least classical energy at which the two states meet, with the carrier at its band's edge. Tunnelling or a crossing off the line can make a real activation energy far lower, and a repulsive centre's field adds to it. Marcus's is (released − λ)²/4λ, for the mean relaxation energy λ, where the two are within twofold. A capture is inverted if it releases more than the final charge's relaxation energy. Light's energies are vertical ones, between the level and that band's edge. They're given where they lie in the gap and both charges keep the carrier on the defect, and don't show that it glows. A width is at half height, for a Gaussian. It takes one vibration along the line for all those in the cell, and so is narrower than they would give wherever soft and stiff ones both take part. A cross-section is for direct capture by many phonons alone, into one final structure, and is the coefficient over √(3kT/m), with the density-of-states mass. It leaves out capture through excited or hydrogen-like states, other vibrations, Auger capture and light, so a real one can be far larger. The carrier is taken to be in its band, though many oxides trap holes by themselves. A host's atom between the sites, with an empty site beside it, has sometimes just swung aside by about 1 Å, with its bonds whole. A small v is a vacancy.", "notes_with_values_in_HSE06_unless_they_name_another_method": ["In this host HSE06 traps a hole with no defect, about 0.11 eV from its band's edge. So a defect binds one only by as much as its level is deeper than that.", "Some of these results are doubtful; see the notes after them."], "band_gap_eV": {"HSE06": 5.72, "DD-r²SCAN": 6.58, "HISS": 6.58, "r²SCAN": 4.59}, "level_above_valence_band_eV": {"HSE06": 4.32, "DD-r²SCAN": 4.83, "HISS": 4.99, "r²SCAN": 3.57}, "distance_between_the_minima_u½Å": {"HSE06": 2.87, "DD-r²SCAN": 2.87, "HISS": 2.9, "r²SCAN": 2.81}, "longest_move_of_an_atom_Å": {"HSE06": 0.11, "DD-r²SCAN": 0.11, "HISS": 0.11, "r²SCAN": 0.11}, "part_of_each_relaxation_energy_from_ions_beyond_the_cell_eV": 0.28, "states": [{"charge": -1, "net_spin_μB": 1, "structure_in_HSE06": "One Mg lies on a 7-fold site of Hf, with 6 O at 1.98 to 2.37 Å. A 4-fold site of O is empty, 2.35 Å from the Mg.", "relaxation_energy_eV": {"HSE06": 1.01, "DD-r²SCAN": 1.03, "HISS": 1.07, "r²SCAN": 0.95}, "phonon_energy_meV": {"HSE06": 27, "DD-r²SCAN": 27, "HISS": 28, "r²SCAN": 26}, "Huang_Rhys_factor": {"HSE06": 30.0, "DD-r²SCAN": 31.0, "HISS": 32.0, "r²SCAN": 29.0}}, {"charge": -2, "net_spin_μB": 0, "structure_in_HSE06": "One Mg lies on a 7-fold site of Hf, with 6 O at 2.02 to 2.44 Å. A 4-fold site of O is empty, 2.27 Å from the Mg.", "relaxation_energy_eV": {"HSE06": 0.99, "DD-r²SCAN": 1.02, "HISS": 1.06, "r²SCAN": 0.92}, "phonon_energy_meV": {"HSE06": 27, "DD-r²SCAN": 28, "HISS": 28, "r²SCAN": 27}, "Huang_Rhys_factor": {"HSE06": 29.0, "DD-r²SCAN": 30.0, "HISS": 31.0, "r²SCAN": 27.0}}], "electron_capture": {"reaction": "Mg_Hf–v_O(-1) + e⁻ → Mg_Hf–v_O(-2)", "centre": "repulsive", "energy_released_eV": {"HSE06": 1.4, "DD-r²SCAN": 1.75, "HISS": 1.59, "r²SCAN": 1.02}, "barrier_on_the_curves_eV": {"HSE06": 0.04, "HISS": 0.07, "r²SCAN": 0.0}, "Marcus's_barrier_eV": {"HSE06": 0.04, "DD-r²SCAN": 0.13, "HISS": 0.06, "r²SCAN": 0.0}, "emitted_light_eV": {"HSE06": 0.41, "DD-r²SCAN": 0.73, "HISS": 0.53, "r²SCAN": 0.09}, "its_width_at_0_K_eV": {"DD-r²SCAN": 0.48}, "absorbed_light_that_frees_the_carrier_eV": {"HSE06": 2.41, "DD-r²SCAN": 2.78, "HISS": 2.66, "r²SCAN": 1.96}, "doubts_on_the_cross_section": "With the coupling at Mg_Hf–v_O(-1) instead, HSE06 gives 3.2e-19 cm².", "direct_multiphonon_cross_section_at_300_K_cm²": {"HSE06": 3.8e-18, "DD-r²SCAN": 3.6e-19, "HISS": 1.8e-18, "r²SCAN": 1e-17}, "its_range_among_the_hybrids_in_decades": 1.0, "in_HSE06": {"coupling_eV_per_u½Å": 0.0072, "coupling_taken_at": "Mg_Hf–v_O(-2)", "Sommerfeld_factor_at_300_K": 0.009, "coefficient_at_300_K_cm³_per_s": 3.5e-11, "cross_section_cm²": {"150 K": 6.8e-19, "450 K": 8.5e-18}, "its_activation_energy_near_300_K_eV": 0.06}}, "hole_capture": {"reaction": "Mg_Hf–v_O(-2) + h⁺ → Mg_Hf–v_O(-1)", "centre": "attractive", "energy_released_eV": {"HSE06": 4.32, "DD-r²SCAN": 4.83, "HISS": 4.99, "r²SCAN": 3.57}, "barrier_on_the_curves_eV": {"HSE06": "over 2.5", "DD-r²SCAN": "over 2.5", "HISS": "over 2.5"}, "Marcus's_barrier_eV": {"HSE06": "over 2.5", "DD-r²SCAN": "over 2.5", "HISS": "over 2.5", "r²SCAN": 1.85}, "emitted_light_eV": {"HSE06": 3.31, "DD-r²SCAN": 3.8, "HISS": 3.92, "r²SCAN": 2.62}, "its_width_at_0_K_eV": {"HSE06": 0.49, "DD-r²SCAN": 0.49, "HISS": 0.5, "r²SCAN": 0.48}, "absorbed_light_that_frees_the_carrier_eV": {"HSE06": 5.31, "DD-r²SCAN": 5.85, "HISS": 6.04, "r²SCAN": 4.49}, "doubts_on_the_cross_section": "In HSE06 the capture releases over three times its relaxation energy, where one vibration gives far too little, and other routes usually take over. An attractive centre often captures much faster through its hydrogen-like states.", "direct_multiphonon_cross_section_at_300_K_cm²": {"HSE06": "under 1e-24", "DD-r²SCAN": "under 1e-24", "HISS": "under 1e-24", "r²SCAN": "under 1e-24"}, "in_HSE06": {"coupling_eV_per_u½Å": 0.0053, "coupling_taken_at": "Mg_Hf–v_O(-1)", "Sommerfeld_factor_at_300_K": 30.0}}, "agreement_between_methods": {"the_level_lies": {"in the gap's upper half": "HSE06, DD-r²SCAN, HISS and r²SCAN"}, "the_lower_barrier_on_the_curves_is": {"the electron's": "HSE06, DD-r²SCAN, HISS and r²SCAN"}, "the_electron's_capture_is": {"inverted": "HSE06, DD-r²SCAN, HISS and r²SCAN"}, "the_hole's_capture_is": {"inverted": "HSE06, DD-r²SCAN, HISS and r²SCAN"}, "range_of_λ_among_the_hybrids_as_percent_of_its_mean": 6}, "atoms_in_HSE06": {"orbital_that_takes_the_carrier": "By Löwdin's projections at x = 0.5 and one k-point, which can make like atoms differ, it has 28% on Hf1 (mostly d), 26% on Hf2 (mostly d) and 22% on Hf3 (mostly d), and 3% on the half of the atoms that is furthest from the defect.", "bonds_and_near_distances_that_change_most_Å_from_-1_to_-2": ["Hf2–Hf3 3.683 → 3.485", "Hf1–Hf3 3.498 → 3.333", "Hf2–Hf1 3.538 → 3.375", "O13–Hf2 2.083 → 2.174", "Hf1–O11 2.024 → 2.108", "Hf4–O7 2.361 → 2.277", "O6–Mg1 2.370 → 2.439", "Hf3–O12 2.111 → 2.179", "Hf3–O10 2.225 → 2.283"], "shortest_distances_between_a_vacancy's_neighbours_Å": ["Hf–Hf 3.50 → 3.33 (3.41 in the perfect crystal)", "Hf–Hf 3.54 → 3.37 (3.44 in the perfect crystal)", "Hf–Mg 3.57 → 3.44 (3.44 in the perfect crystal)", "Hf–Mg 3.59 → 3.46 (3.46 in the perfect crystal)", "Hf–Hf 3.68 → 3.49 (3.56 in the perfect crystal)", "Hf–Mg 4.16 → 4.00 (4.02 in the perfect crystal)"], "columns": "atom | place at x = 0, in Å from the defect's middle | move to x = 1, in Å | moments at x = 0 and 1, in μB | Bader charges likewise", "nearest_atoms": ["Mg1 | 0.60 0.80 -0.62 | -0.03 -0.05 0.06 | 0.06 0.00 | 1.76 1.76", "O1 | 1.66 2.31 -1.33 | -0.02 -0.02 0.01 | 0.00 0.00 | -1.40 -1.40", "O2 | 2.21 -0.37 -0.27 | 0.03 0.01 -0.01 | 0.01 0.00 | -1.40 -1.40", "O3 | 1.23 1.40 1.35 | 0.01 0.01 0.01 | 0.01 0.00 | -1.39 -1.39", "O4 | -0.22 -0.73 -1.94 | 0.02 0.00 -0.03 | 0.02 0.00 | -1.46 -1.46", "Hf1 | -2.19 0.37 1.60 | 0.06 -0.06 -0.04 | 0.26 0.00 | 2.44 2.13", "Hf2 | 0.06 -2.31 2.09 | -0.06 0.05 -0.08 | 0.24 0.00 | 2.55 2.40", "O5 | -1.12 1.81 0.43 | -0.01 0.04 0.00 | 0.01 0.00 | -1.45 -1.45", "Hf3 | -1.76 -1.84 -1.08 | 0.05 0.04 0.09 | 0.17 0.00 | 2.67 2.49", "O6 | -0.71 1.86 -2.29 | -0.03 0.01 -0.01 | 0.00 0.00 | -1.42 -1.41", "O7 | -1.04 -3.18 0.41 | -0.02 -0.10 -0.02 | 0.04 0.00 | -1.45 -1.43", "O8 | -2.86 -0.33 -0.27 | -0.05 0.02 -0.04 | 0.04 0.00 | -1.40 -1.38", "O9 | -1.02 -0.71 3.17 | -0.01 0.00 0.03 | 0.03 0.00 | -1.44 -1.43", "O10 | -0.67 -3.40 -2.21 | 0.01 0.00 0.00 | 0.00 0.00 | -1.41 -1.41", "O11 | -3.92 1.39 1.33 | 0.00 0.01 -0.02 | 0.01 0.00 | -1.35 -1.36", "O12 | -2.52 -1.17 -2.93 | 0.00 0.03 0.03 | 0.00 0.00 | -1.36 -1.36", "O13 | 0.79 -2.94 3.94 | -0.02 0.03 0.01 | 0.01 0.00 | -1.36 -1.36", "Hf4 | -2.19 -4.86 1.60 | 0.01 0.00 -0.01 | 0.01 0.00 | 2.76 2.76"]}, "curves_in_HSE06": {"columns": "x | Q in u½Å | the cell's energy in eV above its own minimum, of Mg_Hf–v_O(-1) | of Mg_Hf–v_O(-2). Brackets mark a point that the curve leaves out, as one charge's electrons are changing their state there or before it, and a dash one that wasn't obtained.", "points": ["-1.96 | -5.62 | (2.503) | –", "-1.42 | -4.08 | 1.393 | (3.414)", "-0.92 | -2.66 | 0.596 | 2.416", "-0.44 | -1.27 | 0.138 | 1.429", "0.00 | 0.00 | 0.000 | 0.707", "0.25 | 0.72 | 0.045 | 0.404", "0.50 | 1.44 | 0.180 | 0.182", "0.75 | 2.16 | 0.406 | 0.046", "1.00 | 2.87 | 0.725 | 0.000", "1.44 | 4.13 | 1.508 | 0.145", "1.89 | 5.42 | 2.612 | 0.607", "2.34 | 6.72 | 4.031 | 1.407", "2.80 | 8.05 | 5.825 | 2.608"]}, "host_crystal": {"primitive_cell_Å": ["5.1136 0.0000 -0.0068", "0.0000 5.1816 0.0000", "-0.8647 0.0000 5.2237"], "supercell_matrix": [[-1, 2, -1], [1, 2, 1], [2, -1, -1]], "nearest_image_Å": 12.4, "means_over_directions_in_r²SCAN": {"optical_permittivity": 4.55, "static_permittivity": 17.6, "mean_longitudinal_optical_phonon_meV": 83}, "masses_of_one_band_and_valley_in_HSE06": {"electron": {"density_of_states": 1.6, "harmonic_mean": 1.3}, "hole": {"density_of_states": 3.1, "harmonic_mean": 2.7}}}, "notes_on_the_results": {"notes_with_values_in_HSE06_unless_they_name_another_method": ["This Mg_Hf–v_O(-1) lies 0.67 eV above the lowest that was found at that charge, which lies on site 2 of O's 2 kinds (3 Hf at a mean 2.08 Å in the crystal). The level between the two charges' lowest states, which needs a change of site, is at 4.99 eV from the valence band's edge."]}, "run_times": ["HSE06 relaxation and search for lower electronic states in our DFT code, 4 runs (143 atoms): 29 to 34 s each on one H100.", "HSE06 in our DFT code: both charges' relaxations, the points of both curves, and the searches for lower electronic states (143 atoms): 272 s on one H100.", "HSE06 relaxation of the perfect supercell, and band edges in the primitive cell, in our DFT code (144 atoms): 19 s on one H200.", "HSE06 electron–phonon couplings with the band edges in our DFT code (143 atoms): 161 s on one H100.", "DD-r²SCAN in our DFT code: both charges' relaxations, the points of both curves, and the searches for lower electronic states (143 atoms): 310 s on one H100.", "DD-r²SCAN relaxation of the perfect supercell, and band edges in the primitive cell, in our DFT code (144 atoms): 17 s on one H200.", "HISS in our DFT code: both charges' relaxations, the points of both curves, and the searches for lower electronic states (143 atoms): 267 s on one H100.", "HISS relaxation of the perfect supercell, and band edges in the primitive cell, in our DFT code (144 atoms): 49 s on one H200.", "r²SCAN in our DFT code: both charges' relaxations, the points of both curves, and the searches for lower electronic states (143 atoms): 1,257 s on 32 vCPUs (Intel Xeon 6975P-C).", "r²SCAN relaxation of the perfect supercell, and band edges in the primitive cell, in our DFT code (144 atoms): 20 s on 32 vCPUs (AMD EPYC)."]}